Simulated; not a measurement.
{"formula": "Ba2Au2Bi3", "space_group": "C2/m", "property": "relaxed structure and formation energy", "method": {"name": "r²SCAN+rVV10", "program": "dft"}, "notes": ["A learned potential took the relaxation's first steps, and DFT finished it. No distortion of lower symmetry was looked for, except any that an order of spins or orbitals brings, so the crystal may be unstable against one.", "The values with spin–orbit coupling rest on a further run, with no atom moved. All the others leave it out.", "The hull is built from a list of measured and predicted phases of these elements, in the same method. Most of those were relaxed by a learned potential and then loosely by DFT, which in a few left the potential's cell as it was.", "In our tests the cohesive energies of 22 transition metals missed by 0.4 eV per atom on average, and a compound carries its elements' errors in proportion.", "Without spin–orbit coupling, which lowers free atoms of Tl, Pb, Bi and Po, the cohesive energy is too high.", "The states at the Fermi level are averaged over about 0.1 eV.", "A label such as Bi1 counts that element's sites, in the structure's order.", "The formation energy is relative to bcc Ba, fcc Au and rhombohedral Bi.", "Our list of phases has no other structure of this formula, so none was compared."], "values": {"formation_energy_eV_per_atom": -0.66, "energy_above_hull_meV_per_atom": 127, "cohesive_energy_eV_per_atom": 3.48, "band_gap_eV": 0.0, "states_at_fermi_level_per_eV_per_atom": 0.31, "unenhanced_sommerfeld_coefficient_mJ_per_K2_per_mol_of_atoms": 0.74, "density_g_per_cm3": 10.07, "volume_Å3_per_atom": 30.53, "magnetic_order": "none", "formation_energy_with_spin_orbit_eV_per_atom": -0.651, "band_gap_with_spin_orbit_eV": 0.0, "states_at_fermi_level_with_spin_orbit_per_eV_per_atom": 0.34, "dimensions_of_bonding": 3, "is_polar": false, "nearest_neighbours_Å": {"Au–Bi": 2.98, "Ba–Au": 3.44}, "neighbours": {"Ba": "4 Au (2 at 3.44, 1 at 3.46 and 1 at 3.55 Å), 8 Bi at 3.62 to 3.99 Å and 2 Ba at 4.11 Å", "Au": "5 Bi (1 at 2.98, 2 at 3.06 and 2 at 3.22 Å) and 4 Ba (2 at 3.44, 1 at 3.46 and 1 at 3.55 Å)", "Bi1": "4 Au at 3.22 Å, 2 Bi at 3.38 Å and 6 Ba (4 at 3.66 and 2 at 3.91 Å)", "Bi2": "3 Au (1 at 2.98 and 2 at 3.06 Å), 2 Bi at 3.09 and 3.38 Å and 5 Ba (2 at 3.62, 2 at 3.84 and 1 at 3.99 Å) [2 more Bi at 3.86 Å]"}, "lowest_mixture_of_other_formulas": [{"formula": "BaAuBi", "space_group": "P6_3/mmc", "share_of_atoms": 0.857, "formation_energy_eV_per_atom": -0.918}, {"formula": "Bi", "share_of_atoms": 0.143}], "energy_above_that_mixture_meV_per_atom": 127}, "structure": {"cell": {"a": 11.804, "b": 4.795, "c": 8.078, "beta": 110.84}, "sites": [["Ba", "4i", 0.3544, 0, 0.2036], ["Au", "4i", 0.3447, 0, 0.7596], ["Bi", "2a", 0, 0, 0], ["Bi", "4i", 0.1138, 0, 0.4477]], "relaxed_in": "r²SCAN+rVV10", "before_relaxation": {"source": "a calculated one from the Alexandria database", "space_group": "C2/m", "cell": {"a": 11.963, "b": 4.907, "c": 8.18, "beta": 111.01}, "sites": [["Ba", "4i", 0.3559, 0, 0.2059], ["Au", "4i", 0.344, 0, 0.7622], ["Bi", "2a", 0, 0, 0], ["Bi", "4i", 0.1142, 0, 0.4468]]}}, "notes_on_the_results": {"notes": ["No moments survive from a start with parallel spins."], "on_the_method": {"known_error": "On compounds with a large volume per atom in our tests, it missed measured formation enthalpies by 0.06 eV per atom and volumes by 1.7% on average. Its competing phases and elements may have used any of our builds. Put on one zero, their energies agreed within 0.13 meV per atom in nine of ten, but about one magnetic run in fifty ended in another state."}}, "run_times": {"relaxation_and_ground_state": ["The learned potential PET-MAD, first guess at the structure, which DFT may not use (7 atoms): 11 s on 4 vCPUs (Intel Xeon).", "r²SCAN+rVV10 single point, 2 runs (7 atoms): 14 s (180 k-points, light settings) and 19 s (48 k-points, spin-polarised) on 4 vCPUs (Intel Xeon).", "r²SCAN+rVV10 single point, 2 runs (7 atoms): 8 s (180 k-points, spin-polarised, light settings) and 19 s (450 k-points) on 16 vCPUs (Intel Xeon).", "r²SCAN+rVV10 relaxation (7 atoms, 192 k-points, 6 steps): 18 s on 16 vCPUs (Intel Xeon).", "r²SCAN+rVV10 single point with band energies (7 atoms, 240 k-points, bands at 282 k-points): 17 s on 16 vCPUs (Intel Xeon).", "r²SCAN+rVV10 single point with density of states (7 atoms, 100 k-points, 800-point k-mesh for the density of states): 7 s on 16 vCPUs (AMD EPYC).", "r²SCAN+rVV10+SOC single point with density of states (7 atoms, 100 k-points, 800-point k-mesh for the density of states): 21 s on 16 vCPUs (AMD EPYC).", "Together these used 27 vCPU-minutes."]}}